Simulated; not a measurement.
{"formula": "SrMgSn", "space_group": "Pnma", "property": "core-level shift in X-ray photoemission", "of": {"line": "Mg 2p", "reference": "magnesium, in space group 194"}, "method": {"name": "r²SCAN without spin–orbit coupling, with a core electron lifted to the Fermi level on one atom in a supercell of 48 atoms, and the valence electrons relaxed (ΔSCF). Our own script subtracts the reference crystal's result", "program": "VASP 6.6.1", "known_error": "In our tests on 43 lines of metals it missed the measured shifts by 0.3 eV on average, and Pd's and Pt's in intermetallics were about 0.6 too high."}, "notes": ["A positive shift is a higher binding energy than the reference's. The initial-state part is from the level's depth in the ground state, and the screening part is positive where the hole is screened less well than in the reference. Satellites, vibrations and surfaces are left out.", "The level's depth is from the crystal's own cell, and the screening part from two runs of the supercell with the same settings, with the hole and without. There the hole's atom is a species of its own, and the others may have softer PAW files.", "The reference was calculated at its measured structure."], "caution": "The crystal's structure or ground state is in some doubt; see the notes after the results.", "structure": {"cell": {"a": 8.209, "b": 4.888, "c": 8.856}, "sites": [["Sr", "4c", 0.0109, 0.25, 0.1895], ["Mg", "4c", 0.1474, 0.25, 0.5678], ["Sn", "4c", 0.2788, 0.25, 0.8931]], "relaxed_in": "r²SCAN", "starting_structure": "a measured one from the Crystallography Open Database"}, "values": {"binding_energy_from_the_fermi_level_eV": 50.18, "binding_energy_shift_eV": 0.68, "initial_state_part_eV": 0.35, "screening_part_eV": 0.33, "counted_from": "the Fermi level", "reference_counted_from": "the Fermi level"}, "ground_state": {"method": "r²SCAN", "program": "our DFT code", "energy_above_hull_meV_per_atom": 0, "magnetic_order": "none"}, "notes_on_the_results": {"notes": ["The remaining notes are on the crystal's structure and ground state.", "The ground state's bands, in r²SCAN, touch or overlap only slightly, and that functional can close a real gap."]}, "run_times": {"this_property": ["VASP, r²SCAN ground state with its core levels, 2 runs: 19 s (2 atoms, 5,733 k-points) and 4.0 min (12 atoms, 240 k-points) on 16 vCPUs (AMD EPYC).", "VASP, r²SCAN ΔSCF core-level binding energy from a ground state and a core-hole run, 2 runs: 2.1 min (36 atoms, 48 k-points) and 5.6 min (48 atoms, 16 k-points) on 16 vCPUs.", "Together these used 3.2 vCPU-hours.", "Its runs, timed or not, include those on its reference."]}}